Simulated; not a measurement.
{"formula": "Rb2Ca2SbP", "space_group": "P4mm", "property": "band gap", "method": {"name": "HSE06, without phonons or spin–orbit coupling, but for the values that name the coupling", "program": "dft", "known_error": "In our tests on 150 semiconductors to which it gave 1 to 4 eV, HSE06 missed the measured gap by 0.3 eV on average, and was up to about 1 eV too narrow in ionic ones."}, "notes": ["The change that spin–orbit coupling makes to the gap is from HSE06 made self-consistent with it.", "In our tests on 16 gaps under 4 eV, HSE06 with the coupling was 0.2 eV narrower than measured on average, and it can be 1 eV narrower in an ionic crystal."], "values": {"band_gap_eV": 2.2, "gap_type": "indirect, but nearly direct", "valence_top_at": "Z", "conduction_bottom_at": "Γ", "least_direct_gap_eV": 2.22, "least_direct_gap_at": "Γ", "band_gap_with_spin_orbit_eV": 2.04, "least_direct_gap_with_spin_orbit_eV": 2.06}, "structure": {"cell": {"a": 5.176, "c": 8.119}, "sites": [["Rb", "1a", 0, 0, 0], ["Rb", "1b", 0.5, 0.5, 0.2595], ["Ca", "2c", 0.5, 0, 0.6512], ["Sb", "1a", 0, 0, 0.4366], ["P", "1b", 0.5, 0.5, 0.8152]], "relaxed_in": "r²SCAN+rVV10", "starting_structure": "a calculated one from the Open Quantum Materials Database"}, "ground_state": {"method": "r²SCAN+rVV10", "program": "dft", "energy_above_hull_meV_per_atom": 18, "band_gap_eV": 2.0, "band_gap_with_spin_orbit_eV": 1.85, "magnetic_order": "none"}, "run_times": {"this_property": ["HSE06 single point with band energies, 2 runs (6 atoms): 8 s (18 k-points, bands at 1 k-point) and 15 s (75 k-points, bands at 5 k-points) on 16 vCPUs (Intel Xeon).", "HSE06+SOC single point with band energies (6 atoms, 18 k-points, bands at 1 k-point): 42 s on 16 vCPUs (Intel Xeon).", "Together these used 17 vCPU-minutes."]}}